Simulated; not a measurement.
{"formula": "SmIr2B2", "space_group": "Fddd", "property": "Bader charges", "method": {"name": "r²SCAN, with Bader's analysis of the density", "program": "our DFT code", "known_error": "In our tests on ten compounds of lanthanides with 4f in the core, our DFT code's charge on the lanthanide was 0.03 to 0.08 e higher than VASP's, and no other element's differed by more."}, "notes": ["A Bader charge is not an oxidation state: in a salt it's usually smaller, and in an alloy it also counts how the atoms share the space.", "Our own script averages the atoms' charges, and gives any maximum of the density on a bond between two like atoms of a non-metal or metalloid to those atoms.", "Electrons between the atoms, as in an electride, count as an atom's unless the density has a maximum there.", "The values leave out spin–orbit coupling.", "The remaining notes are on the crystal's structure and ground state.", "Sm is calculated as trivalent, with its 4f electrons held in the core, so their moment and levels are left out. Its PAW file is pslibrary's, regenerated with an added f projector that was set by agreement with VASP.", "The ground state's values with spin–orbit coupling are our DFT code's without it, plus the changes that VASP finds in r²SCAN, since our DFT code can't add it with our PAW files that hold 4f electrons in the core."], "values": {"mean_charges_e": {"Sm": 1.72, "Ir": -0.93, "B": 0.07}, "mean_basin_volumes_Å3": {"Sm": 17.6, "Ir": 19.7, "B": 8.5}}, "structure": {"origin_choice": 2, "cell": {"a": 5.98, "b": 9.329, "c": 10.621}, "sites": [["Sm", "8a", 0.125, 0.125, 0.125], ["Ir", "16g", 0.125, 0.125, 0.4954], ["B", "16f", 0.125, 0.445, 0.125]], "relaxed_in": "r²SCAN", "starting_structure": "a calculated one from the Materials Project"}, "ground_state": {"method": "r²SCAN", "program": "our DFT code", "energy_above_hull_meV_per_atom": 0, "magnetic_order_without_4f_moments": "none"}, "run_times": {"this_property": ["Our DFT code, r²SCAN single point with Bader charges (10 atoms, 9×9×9 k-mesh): 37 s on 4 vCPUs (AMD EPYC)."]}}